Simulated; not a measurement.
{"formula": "Ti3AlC4", "space_group": "Pm-3m", "property": "orbital make-up of the electronic states", "method": {"name": "r²SCAN, with Löwdin's projections of the states", "program": "our DFT code", "known_error": "In our tests on 61 crystals, our DFT code and VASP agreed within 0.05 eV on a centre and 1 point on a share nine times in ten, but another choice of orbitals often changes a share by 10 to 60% of itself, and typically moves a centre by 0.1 eV, or by 0.3 for an early metal's d and 0.7 for a metal's p."}, "notes": ["Our DFT code projects the states on free atoms' orbitals, made orthogonal by Löwdin's method, and our own script averages over energy, so counts and shares are approximate.", "A shell's centre is the mean energy of the middle 80% of its filled states, over all its element's atoms, and its marks are the means around their 10% and 90% points. Its count includes its share of the bonds, so a formally empty shell has one too.", "Energies are from the Fermi level, and states are counted down to −17 eV. A shell may have gaps between its marks, so its centre is a mean and needn't be a level. Weight in a distant band can pull a mark far out, and the centre too.", "Densities of states are of both spins, and are converged to about 5%, except beside narrow peaks and in dips. Those at the Fermi level are averaged over about 0.1 eV, so beside a steep edge they take in its tail.", "The rest of the states lies in shells that aren't named, such as most elements' outer s, or in no orbital, as between the atoms. Most metals' empty p shells aren't projected on, so their neighbours' counts and shares take in part of that weight."], "values": {"filled_shells": {"Ti 3d": {"electrons_per_atom": 2.7, "centre_eV": null, "lower_mark_eV": null, "upper_mark_eV": -0.6}, "Al 3p": {"electrons_per_atom": 1.6, "centre_eV": null, "lower_mark_eV": null, "upper_mark_eV": -2.3}, "C 2p": {"electrons_per_atom": 3.4, "centre_eV": -2.44, "lower_mark_eV": -4.8, "upper_mark_eV": -0.5}}, "states_at_the_fermi_level_per_eV_per_atom": 0.35, "mean_states_per_eV_per_atom_in_ranges_from_the_fermi_level": {"−1.5 to 0 eV": 0.52, "−0.3 to 0 eV": 0.51, "0 to 0.3 eV": 0.25, "0 to 1.5 eV": 0.14}, "shares_at_the_fermi_level_percent": {"C 2p": 65, "Ti 3d": 29, "Al 3p": 2, "the rest": 4}, "states_at_the_fermi_level_per_eV_per_atom_of_its_element": {"Ti 3d": 0.27, "Al 3p": 0.058, "C 2p": 0.45}}, "structure": {"cell": {"a": 4.314}, "sites": [["Ti", "3c", 0, 0.5, 0.5], ["Al", "1a", 0, 0, 0], ["C", "1b", 0.5, 0.5, 0.5], ["C", "3d", 0.5, 0, 0]], "relaxed_in": "r²SCAN", "starting_structure": "an ordered model of a disordered alloy, made by putting other elements into a structure from the Materials Project or the Crystallography Open Database and relaxing it with the learned potential PET-OMat"}, "ground_state": {"method": "r²SCAN", "program": "our DFT code", "energy_above_hull_meV_per_atom": 233, "magnetic_order": "none"}, "notes_on_the_results": {"notes": ["Part of Ti 3d lies far down, among the s bands, which pull its lower mark down to −8.2 eV, and can pull its centre too, which comes out at −2.67 eV, so neither is given as a value.", "Part of Al 3p lies far down, among the s bands, which pull its lower mark down to −11.2 eV, and can pull its centre too, which comes out at −7.11 eV, so neither is given as a value.", "Within 1.5 eV of the Fermi level the density of states, per eV and atom and averaged over about 0.1 eV, is highest (0.63) at the lower end of that range. Within 1.5 eV of the Fermi level it is lowest (0.069) at +0.75 eV."]}, "run_times": {"this_property": ["Our DFT code, r²SCAN single point with density of states (8 atoms, 8×8×8 k-mesh, 15×15×15 k-mesh for the density of states): 8 s on 4 vCPUs (AMD EPYC)."]}}